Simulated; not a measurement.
{"formula": "Bi2InTaO7", "space_group": "Imma", "property": "band gap", "method": {"name": "HSE06, without phonons or spin–orbit coupling, but for the values that name the coupling", "program": "dft", "known_error": "In our tests on 25 oxides of early transition metals to which it gave 2 to 4 eV, HSE06 missed the measured gap, mostly an edge of absorption, by 0.4 eV on average, and was usually too wide."}, "notes": ["The change that spin–orbit coupling makes to the gap is from HSE06 made self-consistent with it.", "Coordinates of k are in the reciprocal axes of the conventional cell."], "values": {"band_gap_eV": 3.24, "gap_type": "direct", "valence_top_at": "zone-boundary point k = (0, 0, 1)", "conduction_bottom_at": "zone-boundary point k = (0, 0, 1)", "least_direct_gap_eV": 3.24, "band_gap_with_spin_orbit_eV": 2.84, "least_direct_gap_with_spin_orbit_eV": 2.84}, "measured": ["Measured on Bi2InTaO7 (Fd-3m): band gap 2.81 eV."], "structure": {"cell": {"a": 7.487, "b": 7.577, "c": 10.688}, "sites": [["Bi", "4a", 0, 0, 0], ["Bi", "4c", 0.25, 0.25, 0.25], ["In", "4d", 0.25, 0.25, 0.75], ["Ta", "4b", 0, 0, 0.5], ["O", "4e", 0, 0.25, 0.1296], ["O", "4e", 0, 0.25, 0.4536], ["O", "4e", 0, 0.25, 0.8493], ["O", "16j", 0.1947, 0.0258, 0.6258]], "relaxed_in": "r²SCAN", "starting_structure": "a calculated one from the Materials Project"}, "ground_state": {"method": "r²SCAN", "program": "dft", "energy_above_hull_meV_per_atom": 54, "band_gap_eV": 2.53, "band_gap_with_spin_orbit_eV": 2.15, "magnetic_order": "none"}, "run_times": {"this_property": ["HSE06 single point with band energies (22 atoms, 3×3×3 k-mesh, bands at 7 k-points): 26 s on 16 vCPUs (AMD EPYC).", "HSE06 single point (22 atoms, 16 k-points): 17 s on 16 vCPUs (AMD EPYC).", "HSE06+SOC single point (22 atoms, 16 k-points): 65 s on 16 vCPUs (AMD EPYC).", "Together these used 29 vCPU-minutes."]}}